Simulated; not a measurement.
{"material": "amorphous B₆₅N₃₅ at 2.547 g/cm³", "family": "covalent amorphous films", "design": {"base": "B", "second": "N", "second_percent": 35, "third": null, "third_percent": 0, "fourth": null, "fourth_percent": 0, "packing": 79}, "nominal_atomic_percent": {"B": 65.0, "N": 35.0}, "method": "One cell of this glass, which learned potentials quenched from the melt and DFT then relaxed. One cell's values scatter about the glass's. Springs hindered gas molecules from forming while it was hot, and where there is Si they also hinder any O from bonding to C or H. The density is an input. So fast a quench leaves far more dangling bonds than a real film has, and the composition may really crystallise or unmix. VASP then calculated the cells in r²SCAN+rVV10 at one k-point, without spin. A cell counts as relaxed if no force is over 0.15 eV/Å. A learned potential proposes how the ions follow a strain or a field, and directions in which it slides are pinned. That can leave one cell's modulus a fifth too high. The moduli are Voigt's averages, an upper bound. Neighbours are counted within 0.4 Å of the sum of their covalent radii but not across four-membered rings, and their means are over the atoms other than hydrogen. The mean bond length averages each kind of bond's median, and leaves out bonds to hydrogen. The formation energy is from the elements' crystals and molecules, whose runs had their own cutoff and k-meshes, with no correction. The electrons' responses are plain r²SCAN's. The spectrum is of independent electrons on a finer mesh, with the empty bands raised by HSE06's shift. The index is at 633 nm, from ε∞ in a finite field, with that spectrum's dispersion. A defect's absorption can pull a cell's index below √ε∞.", "check_against_measurements": {"summary": "Against measurements on deposited films, at their measured densities, this method's mean error, and its root-mean-square error in a change, were: Young's modulus 15% high and 31% (9 cases, and 4 with no value); index 31% high and 76% (10 cases, and 7 with no value); dielectric constant κ 4% low and 23% (13 cases, and 1 with no value). Over amorphous materials of all sorts, they were 1% high and 2% for 50 bond lengths, and 1% high and 13% for 53 coordination numbers. The index did no better than predicting no change. No formation energy or thermal conductivity was compared.", "properties": {"Young's modulus": {"bar": "missed, with an error in a change of 31%, against a bar of 22% and 143% for predicting no change", "least_change_taken_as_resolved": "37%"}, "dielectric constant κ": {"bar": "missed, with an error in a change of 23%, against a bar of 15% and 40% for predicting no change", "least_change_taken_as_resolved": "27%"}, "mean bond length": {"bar": "missed, with an error in a change of 2.7% among films, against a bar of 2% and 22% for predicting no change", "least_change_taken_as_resolved": "4%"}, "mean coordination number": {"bar": "missed, with an error in a change of 13% (15% among films), against a bar of 10% and 69% for predicting no change", "least_change_taken_as_resolved": "17%"}}, "failed": {"refractive index": "an error in a change of 76%, against a bar of 3.5% and 18% for predicting no change"}}, "atoms_in_the_cell": {"B": 65, "N": 35}, "density_g_per_cm3": 2.547, "youngs_modulus_gpa": 350.45, "mean_coordination": 3.98, "mean_bond_length_angstrom": 1.611, "formation_energy_ev_per_atom": -0.563, "pressure_gpa": -0.382, "bulk_modulus_gpa": 210.761, "shear_modulus_gpa": 143.29, "hse06_gap_between_levels_at_gamma_ev": 0.944, "failures": ["It gave no response to a field. Its ε∞ was very uneven or far too large, as a level in the gap can make it, and is left out."], "structure_from_the_learned_potential": {"cubic_cell_side_angstrom": 9.196, "positions_angstrom": {"B": [[5.292, 1.615, 3.007], [8.15, 2.76, 5.396], [2.725, 6.354, 5.384], [2.516, 0.986, 3.946], [5.229, 4.712, 8.602], [4.059, 1.785, 9.194], [6.686, 1.508, 3.95], [1.366, 2.128, 6.055], [4.041, 0.45, 3.121], [6.288, 3.529, 8.415], [5.622, 1.538, 1.034], [1.377, 5.882, 3.203], [2.951, 2.567, 1.27], [3.367, 3.581, 2.77], [9.125, 1.083, 4.046], [3.518, 5.188, 8.908], [3.908, 6.704, 2.157], [2.078, 8.756, 5.668], [6.193, 8.493, 9.097], [6.965, 7.595, 5.732], [5.292, 8.643, 2.25], [7.651, 8.713, 2.753], [2.182, 7.011, 2.185], [5.598, 3.343, 5.234], [2.689, 5.817, 1.099], [3.244, 3.935, 5.844], [7.545, 5.193, 5.007], [4.904, 6.237, 8.479], [6.225, 6.451, 3.042], [8.805, 0.194, 6.147], [0.409, 4.656, 2.265], [0.837, 4.492, 5.314], [3.479, 8.307, 2.394], [8.0, 5.101, 2.47], [0.315, 1.431, 0.621], [5.847, 1.944, 8.541], [7.987, 5.823, 0.079], [3.345, 4.28, 1.236], [4.854, 4.402, 2.222], [0.925, 8.981, 2.355], [8.818, 8.16, 0.466], [2.126, 4.555, 2.635], [4.507, 8.183, 5.652], [1.773, 2.686, 8.558], [5.879, 2.959, 2.047], [8.571, 6.298, 7.09], [7.724, 0.285, 7.917], [0.721, 6.333, 8.097], [3.586, 2.002, 3.081], [6.959, 2.632, 0.647], [6.242, 4.261, 0.871], [2.339, 6.269, 8.45], [3.243, 3.4, 8.844], [5.123, 5.767, 5.715], [3.885, 1.413, 5.952], [4.908, 3.239, 3.571], [0.203, 0.834, 7.839], [4.644, 3.022, 7.887], [0.3, 7.03, 5.427], [3.829, 8.376, 8.516], [6.285, 0.752, 6.245], [0.961, 5.988, 1.344], [6.538, 4.81, 7.384], [2.139, 8.874, 0.087], [0.299, 3.243, 1.401]], "N": [[1.074, 1.988, 7.542], [1.142, 0.705, 3.414], [4.857, 0.392, 5.869], [0.07, 6.621, 0.268], [7.322, 5.257, 1.153], [2.471, 1.035, 5.572], [7.365, 8.93, 5.934], [1.276, 5.968, 4.991], [8.433, 2.356, 0.864], [3.388, 0.5, 8.852], [7.251, 5.515, 3.576], [0.637, 0.112, 9.107], [5.086, 7.626, 8.571], [8.617, 4.118, 5.274], [2.57, 7.706, 8.442], [4.969, 5.87, 2.591], [7.626, 8.385, 8.817], [5.55, 7.161, 5.657], [3.103, 7.754, 5.516], [6.408, 7.874, 2.89], [3.709, 5.324, 5.624], [8.826, 8.442, 1.968], [6.203, 4.744, 5.816], [1.859, 3.552, 5.675], [2.13, 8.464, 1.658], [8.086, 6.572, 5.665], [6.436, 0.928, 7.697], [0.676, 8.382, 5.711], [4.292, 2.878, 6.281], [7.818, 0.752, 3.533], [9.176, 1.662, 5.419], [1.459, 2.37, 0.858], [6.737, 2.265, 5.263], [5.811, 0.099, 1.063], [7.636, 5.651, 7.887]]}}, "structure_relaxed_by_dft": {"cubic_cell_side_angstrom": 9.196, "positions_angstrom": {"B": [[5.291, 1.654, 2.999], [8.174, 2.752, 5.423], [2.766, 6.358, 5.369], [2.489, 1.062, 3.913], [5.152, 4.64, 8.564], [4.081, 1.767, 9.185], [6.662, 1.466, 3.951], [1.402, 2.151, 6.038], [4.005, 0.469, 3.127], [6.3, 3.525, 8.454], [5.666, 1.47, 1.057], [1.399, 5.926, 3.302], [2.995, 2.521, 1.343], [3.384, 3.636, 2.774], [9.112, 1.078, 4.045], [3.516, 5.199, 8.987], [3.955, 6.772, 2.113], [2.124, 8.764, 5.602], [6.11, 8.329, 0.035], [6.999, 7.573, 5.752], [5.159, 8.534, 2.264], [7.589, 8.716, 2.735], [2.22, 7.02, 2.267], [5.594, 3.34, 5.24], [2.686, 5.853, 1.136], [3.269, 3.941, 5.838], [7.559, 5.177, 4.993], [4.78, 6.194, 8.403], [6.22, 6.44, 3.061], [8.932, 0.218, 6.208], [0.414, 4.686, 2.286], [0.855, 4.49, 5.296], [3.424, 8.304, 2.431], [8.013, 5.125, 2.46], [0.306, 1.451, 0.654], [5.878, 1.921, 8.606], [7.988, 5.817, 0.068], [3.332, 4.286, 1.273], [4.839, 4.44, 2.251], [0.881, 8.977, 2.352], [8.744, 8.194, 0.429], [2.191, 4.714, 2.608], [4.554, 8.191, 5.667], [1.833, 2.665, 8.58], [5.873, 2.955, 2.021], [8.576, 6.27, 7.086], [7.315, 9.132, 7.688], [0.73, 6.376, 8.102], [3.556, 2.05, 3.086], [7.008, 2.634, 0.666], [6.261, 4.239, 0.875], [2.348, 6.263, 8.497], [3.283, 3.405, 8.866], [5.155, 5.761, 5.728], [3.906, 1.425, 5.922], [4.935, 3.268, 3.574], [0.402, 0.776, 7.736], [4.673, 3.017, 7.896], [0.325, 7.047, 5.361], [3.766, 8.379, 8.508], [6.316, 0.897, 6.174], [0.939, 5.986, 1.31], [6.548, 4.779, 7.38], [2.091, 8.871, 0.113], [0.345, 3.286, 1.414]], "N": [[1.133, 1.996, 7.533], [1.111, 0.722, 3.393], [4.901, 0.413, 5.804], [0.059, 6.653, 0.247], [7.303, 5.279, 1.146], [2.493, 1.048, 5.557], [7.423, 8.925, 6.115], [1.297, 5.97, 4.971], [8.47, 2.402, 0.864], [3.363, 0.52, 8.83], [7.246, 5.505, 3.58], [0.546, 0.166, 9.089], [4.999, 7.592, 8.555], [8.628, 4.108, 5.272], [2.488, 7.719, 8.411], [4.98, 5.888, 2.58], [7.498, 8.277, 8.802], [5.597, 7.164, 5.695], [3.156, 7.755, 5.512], [6.361, 7.87, 2.945], [3.74, 5.33, 5.639], [8.763, 8.486, 1.927], [6.221, 4.727, 5.821], [1.885, 3.567, 5.665], [2.089, 8.502, 1.639], [8.123, 6.574, 5.658], [6.471, 1.037, 7.643], [0.722, 8.381, 5.63], [4.32, 2.877, 6.266], [7.792, 0.706, 3.585], [0.001, 1.676, 5.414], [1.487, 2.369, 0.87], [6.743, 2.237, 5.282], [5.754, 0.022, 1.104], [7.644, 5.622, 7.87]]}}, "run_times": ["melt and quenches on learned NEPs in LAMMPS, and an anneal on PET-MAD-S 1.6, 6 runs (100 atoms): 3,308 to 3,522 s each on 4 vCPUs (Intel Xeon).", "r²SCAN+rVV10 relaxation in VASP, 5 runs (100 atoms): 243 to 571 s each on 16 vCPUs (AMD EPYC, Intel Xeon).", "r²SCAN response to a field in VASP, with no result: 2,645 s on 16 vCPUs (AMD EPYC).", "r²SCAN+rVV10 elastic constants in VASP, 5 runs (100 atoms): 588 to 1,321 s each on 16 vCPUs (AMD EPYC, Intel Xeon).", "HSE06 levels in VASP, 4 runs (100 atoms): 39 to 75 s each on 16 vCPUs (AMD EPYC, Intel Xeon).", "r²SCAN optical spectrum in VASP, 4 runs (100 atoms): 180 to 306 s each on 16 vCPUs (AMD EPYC, Intel Xeon).", "r²SCAN response to a field in VASP, 3 runs (100 atoms): 649 to 905 s each on 16 vCPUs (AMD EPYC).", "r²SCAN+rVV10 force constants in VASP, with no result, 2 runs: 338 to 401 s each on 16 vCPUs (AMD EPYC, Intel Xeon).", "r²SCAN+rVV10 force constants in VASP (100 atoms): 312 s on 16 vCPUs (Intel Xeon)."]}